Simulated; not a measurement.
{"formula": "CaLaGaO4", "space_group": "Pnma", "property": "electric field gradients and quadrupole couplings", "method": {"name": "r²SCAN", "program": "dft", "known_error": "In our tests on 74 crystals, 83 quadrupole couplings of various elements lay typically 10% from the measured ones, and within 25% four times in five, though small ones can be far off."}, "notes": ["The gradients are for atoms at rest. Vzz is the tensor's principal value of largest size. A coupling is the size of eQVzz/h, for the isotope's tabulated quadrupole moment Q (Stone, IAEA, INDC(NDS)-0833, 2021). A site's number counts its element's sites in the structure's order.", "The remaining notes are on the crystal's structure and ground state.", "A measured crystal that otherwise matches it is reported with a distortion to a lower symmetry, which the calculated one lacks.", "The gap in r²SCAN is typically 20 to 30% too narrow, by our tests."], "caution": "Some of these results are doubtful; see the notes after them.", "values": {"sites": {"Ca": {"Vzz_1e21_V_per_m2": 2.9, "asymmetry": 0.87, "isotope": "43Ca", "quadrupole_coupling_size_MHz": 2.86, "highest_NQR_line_MHz": 0.564}, "La": {"Vzz_1e21_V_per_m2": 13.0, "asymmetry": 0.09, "isotope": "139La", "quadrupole_coupling_size_MHz": 64.7, "highest_NQR_line_MHz": 13.8}, "Ga": {"Vzz_1e21_V_per_m2": -5.99, "asymmetry": 0.12, "Vzz_axis": "along c (towards a neighbouring O)", "isotope": "69Ga", "quadrupole_coupling_size_MHz": 24.8, "highest_NQR_line_MHz": 12.4}, "O1": {"Vzz_1e21_V_per_m2": 6.27, "asymmetry": 0.13, "isotope": "17O", "quadrupole_coupling_size_MHz": 3.88, "highest_NQR_line_MHz": 1.16}, "O2": {"Vzz_1e21_V_per_m2": 6.48, "asymmetry": 0.1, "isotope": "17O", "quadrupole_coupling_size_MHz": 4.01, "highest_NQR_line_MHz": 1.2}, "O3": {"Vzz_1e21_V_per_m2": 5.31, "asymmetry": 0.21, "isotope": "17O", "quadrupole_coupling_size_MHz": 3.29, "highest_NQR_line_MHz": 0.978}}}, "structure": {"cell": {"a": 11.805, "b": 6.864, "c": 5.343}, "sites": [["Ca", "4a", 0, 0, 0], ["La", "4c", 0.2201, 0.25, 0.4874], ["Ga", "4c", 0.4107, 0.25, 0.9315], ["O", "4c", 0.0521, 0.25, 0.7263], ["O", "4c", 0.4098, 0.25, 0.271], ["O", "8d", 0.1611, 0.54, 0.2704]], "relaxed_in": "r²SCAN", "starting_structure": "a measured one from the Crystallography Open Database"}, "ground_state": {"method": "r²SCAN", "program": "dft", "energy_above_hull_meV_per_atom": 0, "magnetic_order": "none"}, "notes_on_the_results": {"notes": ["By Löwdin's projections, Ga's p orbital along the axis of Vzz holds 0.48 electrons, and the two across it 0.44 each on average. These counts move charge from anions to cations, so they compare only between sites with like neighbours, and to about 0.03 electron. So small an imbalance says little about the gradient.", "Where the asymmetry is near 1, Vzz's sign and axis say little.", "The remaining notes are on the crystal's structure and ground state.", "The crystal's relaxation began in space group Pna2_1 with 28 atoms in the primitive cell, and ended within 0.03 Å of the higher symmetry of space group Pnma.", "Learned potentials relaxed some other structures of this formula and put them higher, and DFT didn't calculate them, so one may still be lower."]}, "run_times": {"this_property": ["r²SCAN single point with electric field gradients (28 atoms, 108 k-points): 27 s on 16 vCPUs (Intel Xeon).", "r²SCAN single point (28 atoms, 108 k-points): 19 s on 16 vCPUs (AMD EPYC).", "Together these used 12 vCPU-minutes."]}}